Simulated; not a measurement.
{"property": "capture of carriers at a defect's level", "host": "β-Ga₂O₃", "formula": "Ga2O3", "space_group": "C2/m", "defect": "Be on a site of Ga next to Mg on a site of Ga", "symbol": "Be_Ga–Mg_Ga", "level": "(0/-1)", "lies_on": "site 1 of Ga's 2 kinds (4 O at a mean 1.84 Å in the crystal) and site 2 of Ga's 2 kinds (6 O at a mean 2.00 Å in the crystal)", "series": ["Capture at the levels of Be_Ga–Mg_Ga in β-Ga₂O₃", "Capture at the (0/-1) level of Be_Ga in β-Ga₂O₃, alone and with a neighbouring defect", "Capture at the (0/-1) level of Mg_Ga in β-Ga₂O₃, alone and with a neighbouring defect"], "method": "Every value is calculated by DFT, and not measured, in our plane-wave PAW DFT code. Each is under its method's name: the screened hybrid HSE06; DD-r²SCAN, which is r²SCAN with a share of 1/ε∞ = 0.265 of unscreened exact exchange; the middle-range hybrid HISS; or plain r²SCAN, whose gap is too narrow. The cell has 170 sites, on r²SCAN's lattice, with one mean-value k-point and smooth cutoffs centred on 510 eV (HSE06 and HISS) and 540 eV (DD-r²SCAN and r²SCAN). Each charge's start came from a search of many sites, shapes and spins in r²SCAN and HSE06, on an earlier build. HSE06 relaxed those starts. To find two states that a downhill path joins, one charge's structure is then given the other charge and relaxed. Each method relaxed both states at those spins, and followed each along the line through the minima, with closed shells kept unpolarised. Lower electronic states were searched for at both minima's structures, and not at the other points. The points take a looser SCF tolerance than the default, which moved a test's energy by under 0.2 meV. Where the carrier leaves its orbital on the defect, the difference of the two curves is extended as a straight line. Levels have Kumagai and Oba's correction (Phys. Rev. B 89, 195205), and count from that method's own band edges. The ions beyond the cell are added, as a second vibration that a point charge displaces, to the relaxation energies, Huang–Rhys factors, light, barriers and cross-sections. Cross-sections follow Alkauskas, Yan and Van de Walle (Phys. Rev. B 90, 075202), on each method's anharmonic curves. All take HSE06's electron–phonon coupling with the bands within 26 meV of the edge, uncorrected for the cell's charge, and a point charge's Sommerfeld factor at HSE06's harmonic mean mass. That analysis is by our own code. There is no spin–orbit coupling, dispersion term, vibrational entropy or narrowing of the gap by vibrations.", "lab_check": {"result": "This kind missed most of the marks that were set before it was compared with measurements. Only its levels passed. The figures are HSE06's, mostly for Si, Ge and GaN, and no gate oxide or silicon nitride was checked.", "levels": "Passed in HSE06 and DD-r²SCAN, and missed in the other two. 55 of 57 were found, and missed by 0.13 eV on average (10% of the gap), and by up to 0.67. DD-r²SCAN's missed by 0.13, HISS's by 0.18 and r²SCAN's by 0.28. Differences within a host missed by 0.14 eV, which is 90% of their mean size, though those over 0.2 eV had the right sign in 93% of pairs. The only three in oxides (Ga₂O₃ and ZnO) were all about 0.4 eV too shallow (34 to 71% of their depth). HSE06's gaps of GaN and AlN are 8% too narrow, and the other hybrids' 5 to 16% too wide. Oxides' gaps may be further off.", "relaxation_energies": "Missed. 20 were too large by 0.17 eV on average (53% of the measured mean), as an offset and not a factor, and the other hybrids' were larger still. In GaN about 0.07 eV of that comes from how the measured ones are defined. Changes within a host were good to 28%, and those over 0.1 eV had the right sign in 96% of pairs. Ten phonon energies were 37% too low, largely as they leave out the ions beyond the cell.", "light": "Missed. All 16 energies were too low, by 0.45 eV on average (17%; DD-r²SCAN's missed by 12% and HISS's by 11%) and by up to 1.3 in ZnO, though changes over 0.2 eV within a host all had the right sign. Ten widths in GaN were within 11% on average, but their order was unreliable.", "cross_sections": "Missed badly. 30 of 44 got a value. The 16 that release under three times their relaxation energy were off by a median factor of 10, and by up to 10⁵. The other 14 were off by a median factor of about 6,000, and by up to 10¹⁰ or more, nearly all too low, as were all 7 at attractive centres.", "barriers": "Missed. The cross-sections' own had a value for only 11, which missed by 0.02 eV on average, or as much as their size. Of the 16 classical barriers on the curves, 8 were under 0.1 eV, and the rest were 0.12 to 2.3 eV. So a high barrier or a small cross-section here doesn't show that the real capture is slow."}, "known_error": "A random sample, of 69 levels of 25 defects, was repeated in HSE06 in a cell about twice as large, at one k-point. In gaps over 2 eV the levels moved by 0.3% of the gap on average, the relaxation energies by 1.5% of their mean and the barriers by 5% of theirs. In narrower gaps those were 1.3%, 7% and 27%, the last mostly in a few cases. Cross-sections typically moved under twofold, but at worst by over 10⁵ (in Ge). By the later, fuller set of those repeats, about one in nine distances between the minima, and one in seven Huang–Rhys factors, moved by 10% or more. Searching 26 crossings in all coordinates changed their barriers by about 20% of their mean, and lowered 5 by over 0.1 eV. In a small cell, VASP's HSE06 repeated 172 sums of the two relaxation energies to 0.3% of their mean in the wider gaps, and to 0.5% in the narrower. In one more it ended in another electronic state, and was 55% higher. A barrier that rests on an extended curve is rough. Searching 61 defects again, with three times the random moves, found a lower state at 7 of their 183 stable charges (4%).", "definitions": "Q is the mass-weighted distance along the straight line from the higher charge's minimum (x = 0) to the lower's (x = 1). A charge's relaxation energy is its energy at the other's structure above its own minimum. Its phonon energy is from the cell's curvature along Q about that minimum, and its Huang–Rhys factor counts the phonons in its relaxation. A barrier on the curves is the least classical energy at which the two states meet, with the carrier at its band's edge. Tunnelling or a crossing off the line can make a real activation energy far lower, and a repulsive centre's field adds to it. Marcus's is (released − λ)²/4λ, for the mean relaxation energy λ, where the two are within twofold. A capture is inverted if it releases more than the final charge's relaxation energy. Light's energies are vertical ones, between the level and that band's edge. They're given where they lie in the gap and both charges keep the carrier on the defect, and don't show that it glows. A width is at half height, for a Gaussian. It takes one vibration along the line for all those in the cell, and so is narrower than they would give wherever soft and stiff ones both take part. A cross-section is for direct capture by many phonons alone, into one final structure, and is the coefficient over √(3kT/m), with the density-of-states mass. It leaves out capture through excited or hydrogen-like states, other vibrations, Auger capture and light, so a real one can be far larger. The carrier is taken to be in its band, though many oxides trap holes by themselves. A host's atom between the sites, with an empty site beside it, has sometimes just swung aside by about 1 Å, with its bonds whole. A small v is a vacancy.", "notes_with_values_in_HSE06_unless_they_name_another_method": ["In this host HSE06 traps a hole with no defect, about 0.24 eV from its band's edge. So a defect binds one only by as much as its level is deeper than that.", "Some of these results are doubtful; see the notes after them."], "band_gap_eV": {"HSE06": 4.21, "DD-r²SCAN": 5.54, "HISS": 5.39, "r²SCAN": 3.02}, "level_above_valence_band_eV": {"HSE06": 1.44, "DD-r²SCAN": 1.9, "HISS": 2.02, "r²SCAN": 0.23}, "distance_between_the_minima_u½Å": {"HSE06": 5.71, "DD-r²SCAN": 5.75, "HISS": 5.86, "r²SCAN": 5.52}, "longest_move_of_an_atom_Å": {"HSE06": 0.74, "DD-r²SCAN": 0.76, "HISS": 0.77, "r²SCAN": 0.72}, "part_of_each_relaxation_energy_from_ions_beyond_the_cell_eV": 0.3, "states": [{"charge": 0, "net_spin_μB": 0, "structure_in_HSE06": "One Be lies 0.38 Å from a 4-fold site of Ga, with 4 O at 1.57 to 1.66 Å. One Mg lies on a 6-fold site of Ga, with 6 O at 1.98 to 2.50 Å. Those two atoms are 3.50 Å apart. Of the host's other atoms, these have drawn together: O–O from 2.95 to 1.48 Å. Of the host's other atoms, these have drawn apart: Ga–O from 1.94 to 2.96 Å.", "relaxation_is_a_rough_one_from_an_extended_curve_in": "r²SCAN", "relaxation_energy_eV": {"HSE06": 2.31, "DD-r²SCAN": 2.81, "HISS": 3.39, "r²SCAN": 0.74}, "phonon_energy_meV": {"HSE06": 71, "DD-r²SCAN": 73, "HISS": 77, "r²SCAN": 64}, "Huang_Rhys_factor": {"HSE06": 32.0, "DD-r²SCAN": 38.0, "HISS": 44.0, "r²SCAN": 11.0}}, {"charge": -1, "net_spin_μB": 1, "structure_in_HSE06": "One Be lies on a 4-fold site of Ga, with 4 O at 1.62 to 1.73 Å. One Mg lies on a 6-fold site of Ga, with 6 O at 2.00 to 2.17 Å. Those two atoms are 3.48 Å apart.", "relaxation_is_a_rough_one_from_an_extended_curve_in": "HSE06, DD-r²SCAN, HISS and r²SCAN", "relaxation_energy_eV": {"HSE06": 4.6, "DD-r²SCAN": 4.99, "HISS": 5.25, "r²SCAN": 4.26}, "phonon_energy_meV": {"HSE06": 45, "DD-r²SCAN": 48, "HISS": 49, "r²SCAN": 42}, "Huang_Rhys_factor": {"HSE06": 99.0, "DD-r²SCAN": 100.0, "HISS": 100.0, "r²SCAN": 98.0}}], "electron_capture": {"reaction": "Be_Ga–Mg_Ga(0) + e⁻ → Be_Ga–Mg_Ga(-1)", "centre": "neutral", "energy_released_eV": {"HSE06": 2.77, "DD-r²SCAN": 3.64, "HISS": 3.37, "r²SCAN": 2.8}, "barrier_rests_on_an_extended_curve_in": "DD-r²SCAN, HISS and r²SCAN", "barrier_on_the_curves_eV": {"r²SCAN": "0.1 to 0.2, by where the extension begins"}, "Marcus's_barrier_eV": {"HSE06": 0.03, "DD-r²SCAN": 0.0, "HISS": 0.05}, "no_cross_section": "No usable electron–phonon coupling was obtained."}, "hole_capture": {"reaction": "Be_Ga–Mg_Ga(-1) + h⁺ → Be_Ga–Mg_Ga(0)", "centre": "attractive", "energy_released_eV": {"HSE06": 1.44, "DD-r²SCAN": 1.9, "HISS": 2.02, "r²SCAN": 0.23}, "barrier_rests_on_an_extended_curve_in": "r²SCAN", "barrier_on_the_curves_eV": {"r²SCAN": "0.2 to 0.4, by where the extension begins"}, "Marcus's_barrier_eV": {"HSE06": 0.3, "DD-r²SCAN": 0.26, "HISS": 0.31}, "no_cross_section": "No usable electron–phonon coupling was obtained."}, "agreement_between_methods": {"the_level_lies": {"in the gap's lower half": "HSE06, DD-r²SCAN, HISS and r²SCAN"}, "the_lower_barrier_on_the_curves_is": {"the electron's": "HSE06, DD-r²SCAN and HISS"}, "the_electron's_capture_is": {"not inverted": "HSE06, DD-r²SCAN, HISS and r²SCAN"}, "the_hole's_capture_is": {"not inverted": "HSE06, DD-r²SCAN, HISS and r²SCAN"}, "range_of_λ_among_the_hybrids_as_percent_of_its_mean": 22}, "atoms_in_HSE06": {"orbital_that_takes_the_carrier": "By Löwdin's projections at x = 0.43 and one k-point, which can make like atoms differ, it has 43% on O3 (mostly p) and 42% on O4 (mostly p), and 1% on the half of the atoms that is furthest from the defect.", "bonds_and_near_distances_that_change_most_Å_from_0_to_-1": ["O4–O3 1.485 → 2.629", "Ga2–O4 2.964 → 1.934", "O3–Mg1 2.502 → 2.170", "Ga2–O11 1.914 → 2.192", "Ga1–O12 2.011 → 2.173", "O4–Ga1 2.087 → 1.933"], "columns": "atom | place at x = 0, in Å from the defect's middle | move to x = 1, in Å | moments at x = 0 and 1, in μB | Bader charges likewise", "nearest_atoms": ["Be1 | -1.54 -0.83 -0.14 | 0.02 0.07 -0.33 | 0.00 0.01 | 1.75 1.76", "Mg1 | 1.54 0.83 0.14 | -0.04 0.01 0.04 | 0.00 0.01 | 1.75 1.75", "O1 | -0.58 -2.07 -0.13 | 0.02 0.03 -0.06 | 0.00 0.00 | -1.47 -1.45", "O2 | -2.76 -0.70 0.86 | 0.02 0.02 -0.12 | 0.00 0.01 | -1.48 -1.44", "O3 | -0.85 0.61 -0.59 | 0.21 0.09 0.40 | 0.00 0.78 | -0.84 -0.91", "O4 | -1.61 -0.11 -1.64 | -0.25 -0.54 -0.45 | 0.00 0.04 | -0.77 -1.44", "O5 | 1.82 -0.72 -1.05 | 0.03 0.01 0.02 | 0.00 0.01 | -1.40 -1.40", "O6 | 1.76 2.42 -1.03 | 0.03 0.01 0.01 | 0.00 0.00 | -1.41 -1.41", "O7 | 3.42 0.86 0.88 | -0.01 0.01 0.02 | 0.00 0.00 | -1.40 -1.40", "O8 | 1.28 -0.70 1.55 | 0.02 -0.01 0.03 | 0.00 0.00 | -1.39 -1.39", "O9 | 1.27 2.41 1.57 | 0.03 0.03 0.02 | 0.00 0.00 | -1.39 -1.39", "O10 | -1.00 0.87 2.46 | 0.01 0.00 -0.07 | 0.00 0.08 | -1.35 -1.30", "Ga1 | -1.52 0.97 -3.42 | -0.06 -0.17 0.10 | 0.00 0.00 | 2.05 2.04", "Ga2 | -1.49 -2.34 -3.58 | -0.09 0.21 0.29 | 0.00 0.00 | 2.02 2.04", "O11 | -1.40 -3.75 -4.88 | -0.02 0.04 0.07 | 0.00 0.00 | -1.35 -1.35", "O12 | -1.41 2.39 -4.84 | 0.00 -0.01 0.03 | 0.00 0.00 | -1.35 -1.35"]}, "curves_in_HSE06": {"columns": "x | Q in u½Å | the cell's energy in eV above its own minimum, of Be_Ga–Mg_Ga(0) | of Be_Ga–Mg_Ga(-1). Brackets mark a point that the curve leaves out, as one charge's electrons are changing their state there or before it, and a dash one that wasn't obtained.", "points": ["-0.29 | -1.65 | 2.665 | (6.105)", "-0.23 | -1.31 | 1.452 | (4.893)", "-0.16 | -0.93 | 0.632 | (4.072)", "-0.11 | -0.63 | 0.262 | (3.701)", "0.00 | 0.00 | 0.000 | (3.428)", "0.14 | 0.82 | 0.267 | 2.816", "0.29 | 1.63 | 0.825 | 1.717", "0.43 | 2.45 | 1.426 | 1.037", "0.57 | 3.26 | 1.865 | 0.628", "0.71 | 4.08 | 2.032 | 0.347", "0.86 | 4.89 | 2.020 | 0.117", "1.00 | 5.71 | 2.016 | 0.000", "1.17 | 6.68 | 2.340 | 0.287", "1.24 | 7.06 | 2.676 | 0.629", "1.33 | 7.61 | 3.485 | 1.452", "1.42 | 8.09 | 4.686 | 2.669"]}, "host_crystal": {"primitive_cell_Å": ["0.0000 3.0398 0.0000", "-1.3888 0.0000 5.6410", "6.1283 -1.5199 0.0022"], "supercell_matrix": [[-2, -2, -1], [-4, 1, 0], [1, -1, -2]], "nearest_image_Å": 12.6, "means_over_directions_in_r²SCAN": {"optical_permittivity": 3.78, "static_permittivity": 11.0, "mean_longitudinal_optical_phonon_meV": 80}, "masses_of_one_band_and_valley_in_HSE06": {"electron": {"density_of_states": 0.27, "harmonic_mean": 0.27}, "hole": {"density_of_states": 3.7, "harmonic_mean": 3.6}}}, "notes_on_the_results": {"notes_with_values_in_HSE06_unless_they_name_another_method": ["In r²SCAN the search's lowest Be_Ga–Mg_Ga(0) had a net spin of 2 μB, but that method's values here are at HSE06's spin.", "At the other charge's structure Be_Ga–Mg_Ga(0) has a lower electronic state than the one whose values are given: by 0.88 eV in HSE06 (net spin 0 μB), 1.36 eV in DD-r²SCAN (net spin 2 μB) and 1.51 eV in HISS (net spin 2 μB).", "In HSE06, DD-r²SCAN and HISS an atom moves by over 0.6 Å, so one straight vibration describes the change only roughly.", "In r²SCAN a curve has a hump between the minima, so the straight line is a poor path, and its barriers, phonon energies and cross-sections may be far off."]}, "run_times": ["HSE06 relaxation and search for lower electronic states in our DFT code, 3 runs (170 atoms): 22 to 48 s each on one H100.", "HSE06 in our DFT code: both charges' relaxations, the points of both curves, and the searches for lower electronic states (170 atoms): 285 s on one H100.", "HSE06 relaxation of the perfect supercell, and band edges in the primitive cell, in our DFT code (170 atoms): 19 s on one H200.", "DD-r²SCAN in our DFT code: both charges' relaxations, the points of both curves, and the searches for lower electronic states (170 atoms): 338 s on one H100.", "DD-r²SCAN relaxation of the perfect supercell, and band edges in the primitive cell, in our DFT code (170 atoms): 17 s on one H200.", "HISS in our DFT code: both charges' relaxations, the points of both curves, and the searches for lower electronic states (170 atoms): 363 s on one H100.", "HISS relaxation of the perfect supercell, and band edges in the primitive cell, in our DFT code (170 atoms): 51 s on one H200.", "r²SCAN in our DFT code: both charges' relaxations, the points of both curves, and the searches for lower electronic states (170 atoms): 1,320 s on 32 vCPUs (AMD EPYC 9755).", "r²SCAN relaxation of the perfect supercell, and band edges in the primitive cell, in our DFT code (170 atoms): 20 s on 32 vCPUs (AMD EPYC)."]}